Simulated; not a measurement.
{"material": "amorphous Sb₃₈Se₆₂", "nominal_atomic_percent": {"Sb": 38.0, "Se": 62.0}, "how_its_cells_were_made": "A learned potential (a NEP) cooled 6 melts of about 100 atoms (starting temperature 1200 K) at 0.7 to 2.1 K/ps, under 0.3 GPa, and another, PET-MAD, annealed them. VASP, in r²SCAN+rVV10 without spin, then relaxed each glass's atoms and volume at 0 K. The melts were cooled under a load, which was chosen to bring six trial glasses near their measured densities. So fast a quench leaves more disorder than a real glass has, and the composition may really crystallise or unmix.", "cells": 6, "density": {"method": "The volume that VASP's r²SCAN+rVV10 gave after the learned potential's quench.", "known_error": "It was about 4% under the measured density in 32 chalcogenide glasses and films.", "g_per_cm3": 5.25}, "thermal_conductivity": {"method": "Calculated by the harmonic theory of Allen and Feldman, in r²SCAN+rVV10 without spin, by our plane-wave PAW DFT code. That relaxed each cell's atoms again at its volume, to 0.003 eV/Å, and found its force constants by perturbation theory, at 300 eV and Γ. They were interpolated to 4×4×4 wavevectors, with the long-ranged forces of the Born charges. Those forces are left out in cells 1, 2, 3, 4 and 5, where the filled and empty levels at that k-point, which may be a defect's, lie within 0.5 eV, and the levels there are smeared by 0.05 eV. A mode's diffusivity sums its couplings to the others by the heat flux, and we gave that sum's delta function a Gaussian's standard deviation of 0.33 to 0.34 meV, which is four spacings of the lower half of the modes. The modes have Bose–Einstein statistics, and the structure is frozen at every temperature. Anharmonicity, the long free paths of sound waves, any electrons' heat and a film's interfaces are left out.", "known_error": "It usually reads low, and it failed its check on changes. For about 35 chalcogenide glasses and films at room temperature, it gave a median of about 0.75 of the measured value, and 0.6 to 1.15 for eight in ten. Most bulk selenides read about 0.7, as did Ge₂Sb₂Te₅, the best-measured film, while one laboratory's films and two Te-rich glasses mostly read high. It followed the changes among bulk Ge–Ga–Se glasses, but among like tellurides it did worse than assuming none. Other temperatures are unchecked, and many such glasses soften or crystallise below 600 K.", "numerical_tests": "In tests on about ten chalcogenide cells, another k-point moved the value at 300 K by up to 4%, and the recommended 500 eV by about 1% at most. Leaving out the Born charges' forces lowered it by 2 to 6%. VASP's force constants, with our own sum, gave 7% more in one cell. Twice the atoms moved GeSe₂'s by −1 ± 3%.", "cautions": ["Some of these results are doubtful; see the notes after them."], "at_300_k_w_per_m_k": 0.181, "its_standard_error_over_the_cells": 0.004, "by_cell_at_300_k_w_per_m_k": {"1": 0.177, "2": 0.169, "3": 0.187, "4": 0.198, "5": 0.184, "6": 0.172}, "thermal_diffusivity_at_300_k_mm2_per_s": 0.136, "by_temperature_w_per_m_k": {"100 K": 0.162, "150 K": 0.173, "200 K": 0.178, "250 K": 0.18, "300 K": 0.181, "400 K": 0.183, "500 K": 0.183, "600 K": 0.183}, "notes_on_the_results": {"cautions": ["In cells 2, 3, 4 and 5, some interpolated modes away from Γ are imaginary, and are left out."]}}, "minimum_thermal_conductivity": {"method": "Cahill and Pohl's formula, for comparison, with the speeds of sound from Voigt's averages of VASP's r²SCAN+rVV10 elastic constants. For those a learned potential proposed how the ions follow a strain.", "known_error": "It reads high. For about 35 chalcogenides, the value at 300 K was a median 1.3 times the measured one, and 1.1 to 2.1 for eight in ten. Such cells' Young's moduli average about 14% under the measured ones, so the speeds are probably a little low.", "longitudinal_and_transverse_speeds_km_per_s": [2.34, 1.26], "at_300_k_w_per_m_k": 0.28, "at_high_temperature_w_per_m_k": 0.28}, "thermodynamics": {"method": "Our harmonic sums over the same r²SCAN+rVV10 modes of our DFT code, at constant volume.", "known_error": "They weren't checked against measurements. They leave out anharmonicity, expansion, the glass transition and the configurational entropy.", "heat_capacity_j_per_g_k": {"100 K": 0.202, "150 K": 0.231, "200 K": 0.243, "250 K": 0.25, "300 K": 0.253, "400 K": 0.257, "500 K": 0.259, "600 K": 0.26}, "vibrational_entropy_at_300_k_j_per_k_and_mole_of_atoms": 44.9, "zero_point_energy_mev_per_atom": 21.6}, "vibrations": {"method": "Our sums over the same harmonic r²SCAN+rVV10 modes and Allen–Feldman diffusivities of our DFT code, with the cells pooled. A participation ratio is 1 where all atoms share a mode's energy equally.", "known_error": "They weren't checked against measurements. In four cells of various glasses, VASP's wavenumbers agreed within about 5 cm⁻¹ (root mean square). So small a cell describes the lowest band poorly, and overstates a localised mode's participation ratio.", "columns": ["per cent of the modes", "their mean diffusivity in mm²/s", "per cent of the conductivity at 300 K", "their mean participation ratio at Γ", "per cent of the infrared intensity at Γ, by the Born charges of cell 6"], "by_wavenumber_per_cm": {"0 to 20": [2.5, 0.513, 9.9, 0.36, 0.3], "20 to 40": [9.4, 0.299, 21.2, 0.51, 2.1], "40 to 60": [12.8, 0.21, 20.2, 0.49, 4.5], "60 to 80": [12.8, 0.159, 15.3, 0.47, 7.5], "80 to 100": [11.6, 0.122, 10.6, 0.41, 7.8], "100 to 120": [8.0, 0.091, 5.4, 0.31, 8.0], "120 to 140": [5.8, 0.06, 2.5, 0.19, 6.5], "140 to 160": [5.3, 0.049, 1.9, 0.15, 7.7], "160 to 180": [7.4, 0.069, 3.6, 0.23, 25.9], "180 to 200": [9.2, 0.072, 4.7, 0.29, 17.3], "200 to 220": [10.2, 0.054, 3.8, 0.26, 9.2], "220 to 240": [4.2, 0.023, 0.7, 0.13, 3.1], "240 to 260": [0.4, 0.001, 0.0, 0.02, 0.2], "260 to 280": [0.3, 0.0, 0.0, 0.02, 0.0], "280 to 300": [0.1, 0.0, 0.0, 0.02, 0.0]}}, "notes_on_the_results": {"remarks": ["3 of the 6 melts showed Bragg peaks at first, and ended amorphous only when cooled again, faster."]}, "run_times": ["r²SCAN+rVV10 relaxation, perturbation theory and Allen–Feldman sums in our DFT code, 5 runs (100 atoms): 889 to 1,129 s each on 16 vCPUs (AMD EPYC).", "r²SCAN+rVV10 relaxation, perturbation theory with a field and Allen–Feldman sums in our DFT code (100 atoms): 1,224 s on 16 vCPUs (AMD EPYC)."]}